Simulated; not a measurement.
{"formula": "Cu2Mn3O8", "space_group": "C2/m", "property": "phonon spectrum", "method": {"name": "harmonic phonons by finite displacements in r²SCAN+U", "program": "The DFT code for the forces and phonopy 4.13 for the interpolation, with our own scripts for the force constants and sums", "known_error": "In our tests of r²SCAN on magnetic insulators, mostly with a U, the highest optical frequency at Γ, without any longitudinal shift, was typically 1% from the measured one and at worst 35% (17 crystals), and the entropy, which lacks the spins' part, up to 22% too low (4)."}, "notes": ["The force constants are from frozen waves at 6 distinct wavevectors, on a superlattice that is at least 9 Å across.", "The LO–TO splitting is from Born charges and ε∞ found by perturbation theory with PBEsol+U, on the crystal as relaxed in PBEsol+U, with a U of 7 eV on Cu and 3.9 eV on Mn, so the longitudinal modes and the highest frequency are less sure than the rest.", "The optical frequencies at Γ are without the shift of the longitudinal modes.", "On a superlattice under 10 Å across the displacements may be off by 5% or more, since it has few of the long waves on which they rest.", "The sums over the modes are given whether or not the crystal survives to each temperature, and leave out anharmonicity, thermal expansion and the spins' part.", "An instability between the calculated wavevectors could be missed, as could a weak one to a uniform strain.", "The Debye temperature is that of a Debye spectrum with the same mean frequency, and can lie far from the usual one, which rests on the sound waves.", "The dispersion's lines are in the reciprocal axes of the conventional cell, and run from Γ up to the wave that doubles the primitive cell. A point with * is interpolated, which is least sure for the lowest branches, and can make a real mode imaginary. At ζ = 0 the longitudinal modes have their shift for that direction. On a superlattice under 10 Å across, a low mode with * can be off by half or more, as one was in our test of HfVGe.", "Wavevectors q are in the reciprocal axes of the conventional cell.", "The remaining notes are on the crystal's structure and ground state.", "r²SCAN binds monovalent Cu in oxides too weakly against divalent Cu and the metal, by about 0.1 eV for each Cu atom in our test against measurement. So it makes Cu₂O unstable against CuO and Cu, though the real one is stable.", "r²SCAN+U can choose the wrong magnetic order, or give one to a crystal that really has none."], "caution": "The crystal's structure or ground state is in some doubt; see the notes after the results.", "structure": {"cell": {"a": 9.601, "b": 5.635, "c": 4.934, "beta": 100.83}, "sites": [["Cu", "4i", 0.2825, 0, 0.9329], ["Mn", "2a", 0, 0, 0], ["Mn", "4h", 0, 0.258, 0.5], ["O", "4i", 0.1006, 0, 0.362], ["O", "4i", 0.3973, 0, 0.6157], ["O", "8j", 0.1193, 0.2283, 0.8639]], "relaxed_in": "r²SCAN+U (U = 1.7 eV on Mn)", "starting_structure": "a measured one from the Crystallography Open Database"}, "values": {"has_imaginary_modes": false, "highest_frequency_cm-1": 707, "optical_frequencies_at_gamma_cm-1": [156, 167, 171, 198, 208, 211, 248, 269, 280, 292, 294, 325, 346, 411, 414, 434, 442, 444, 448, 458, 469, 482, 496, 513, 519, 529, 534, 567, 574, 585, 604, 616, 619, 639, 665, 689], "highest_longitudinal_frequency_at_gamma_cm-1": 700, "frequencies_at_zone_boundary_cm-1": {"q = (1, 0, 0)": [74, 89, 122, 144, 155, 181, 190, 213, 231, 232, 241, 272, 290, 307, 323, 369, 397, 402, 434, 435, 454, 457, 459, 476, 478, 501, 506, 515, 523, 536, 569, 576, 581, 597, 623, 636, 657, 695, 698], "q = (1, 0, 1/2)": [94, 110, 143, 160, 170, 171, 191, 212, 218, 235, 248, 266, 291, 296, 314, 357, 383, 396, 426, 428, 448, 460, 467, 476, 492, 495, 513, 528, 535, 539, 561, 582, 587, 609, 620, 645, 649, 679, 707], "q = (0, 0, 1/2)": [112, 117, 137, 150, 150, 164, 198, 203, 240, 248, 252, 262, 287, 308, 316, 335, 359, 420, 423, 439, 445, 446, 455, 489, 495, 499, 525, 530, 533, 545, 555, 583, 592, 604, 631, 647, 651, 685, 692], "q = (1/2, 1/2, 0)": [115, 124, 126, 141, 141, 191, 212, 219, 220, 240, 250, 260, 272, 280, 350, 376, 391, 395, 418, 432, 455, 457, 457, 487, 494, 498, 504, 538, 547, 560, 561, 598, 603, 619, 625, 631, 643, 672, 685], "q = (1/2, 1/2, 1/2)": [127, 135, 142, 157, 168, 181, 195, 210, 218, 240, 265, 268, 301, 320, 333, 334, 349, 378, 414, 434, 446, 473, 478, 482, 492, 517, 525, 526, 530, 551, 559, 582, 588, 610, 617, 642, 642, 680, 696]}, "dispersion_cm-1": {"(ζ, 0, 0)": {"ζ = 0": [0, 0, 0, 156, 167, 172, 198, 208, 219, 248, 269, 292, 294, 296, 325, 346, 411, 414, 434, 444, 448, 455, 458, 475, 482, 496, 513, 529, 533, 534, 567, 585, 588, 604, 616, 631, 639, 689, 689], "ζ = 1/2*": [49, 52, 116, 145, 148, 170, 192, 216, 218, 251, 259, 285, 286, 301, 323, 356, 405, 406, 434, 444, 448, 456, 458, 476, 480, 502, 506, 523, 525, 538, 571, 583, 583, 598, 620, 635, 649, 691, 695], "ζ = 1": [74, 89, 122, 144, 155, 181, 190, 213, 231, 232, 241, 272, 290, 307, 323, 369, 397, 402, 434, 435, 454, 457, 459, 476, 478, 501, 506, 515, 523, 536, 569, 576, 581, 597, 623, 636, 657, 695, 698]}, "(0, ζ, 0)": {"ζ = 0": [0, 0, 0, 156, 171, 172, 198, 208, 211, 248, 269, 280, 292, 296, 325, 346, 411, 416, 434, 442, 444, 448, 469, 472, 482, 513, 519, 526, 529, 567, 574, 585, 597, 604, 619, 639, 665, 669, 689], "ζ = 1/2*": [101, 112, 130, 141, 161, 182, 206, 214, 231, 246, 251, 257, 269, 281, 351, 377, 389, 401, 413, 433, 455, 457, 459, 488, 491, 500, 504, 537, 546, 554, 567, 600, 602, 612, 629, 630, 646, 670, 687], "ζ = 1": [74, 89, 122, 144, 155, 181, 190, 213, 231, 232, 241, 272, 290, 307, 323, 369, 397, 402, 434, 435, 454, 457, 459, 476, 478, 501, 506, 515, 523, 536, 569, 576, 581, 597, 623, 636, 657, 695, 698]}, "(0, 0, ζ)": {"ζ = 0": [0, 0, 0, 156, 167, 174, 198, 208, 211, 248, 269, 282, 292, 294, 331, 346, 414, 421, 434, 443, 444, 448, 458, 482, 485, 496, 513, 529, 534, 560, 567, 585, 603, 604, 616, 639, 660, 678, 689], "ζ = 1/4*": [65, 69, 117, 156, 158, 174, 199, 209, 218, 233, 264, 276, 290, 291, 322, 350, 390, 419, 426, 440, 441, 455, 459, 482, 486, 499, 524, 527, 538, 546, 570, 573, 600, 605, 626, 645, 653, 681, 692], "ζ = 1/2": [112, 117, 137, 150, 150, 164, 198, 203, 240, 248, 252, 262, 287, 308, 316, 335, 359, 420, 423, 439, 445, 446, 455, 489, 495, 499, 525, 530, 533, 545, 555, 583, 592, 604, 631, 647, 651, 685, 692]}}, "density_of_states": {"bin_width_cm-1": 40, "percent_of_modes": [0, 1, 3, 7, 7, 7, 7, 5, 4, 5, 6, 9, 9, 9, 7, 7, 5, 3]}, "mean_frequency_cm-1": 403, "mean_frequency_by_element_cm-1": {"Cu": 194, "Mn": 340, "O": 480}, "debye_temperature_of_the_mean_frequency_K": 774, "widest_gap_cm-1": 0, "zero_point_energy_meV_per_atom": 75.0, "vibrational_free_energy_meV_per_atom": {"50 K": 75, "100 K": 74, "200 K": 68, "298 K": 55, "600 K": -18, "1000 K": -169}, "vibrational_entropy_J_per_K_mol_atoms": {"50 K": 0.6, "100 K": 2.8, "200 K": 9.2, "298 K": 15.5, "600 K": 30.0, "1000 K": 42.1}, "isochoric_heat_capacity_J_per_K_mol_atoms": {"50 K": 1.5, "100 K": 5.6, "200 K": 13.3, "298 K": 18.0, "600 K": 22.8, "1000 K": 24.1}, "isochoric_specific_heat_at_298_K_J_per_g_K": 0.557, "mean_on_site_force_constant_N_per_m": {"Cu": 166, "Mn": 459, "O": 236}, "rms_displacement_along_one_axis_at_298_K_Å": {"Cu": 0.071, "Mn": 0.057, "O": 0.07}, "rms_displacement_along_one_axis_at_0_K_Å": {"Cu": 0.04, "Mn": 0.035, "O": 0.051}, "rms_displacement_by_axis_at_298_K_Å": {"Cu": {"a": 0.068, "b": 0.066, "c": 0.08}, "Mn": {"a": 0.064, "b": 0.053, "c": 0.055}, "O": {"a": 0.073, "b": 0.066, "c": 0.071}}}, "ground_state": {"method": "r²SCAN+U", "program": "dft", "energy_above_hull_meV_per_atom": 12, "magnetic_order": "antiferromagnetic"}, "notes_on_the_results": {"notes": ["The zone's boundary is listed only where a wave doubles the cell. The softest mode there has 48% of its kinetic energy on Mn, 33% on O and 19% on Cu, and moves the atoms mostly along c.", "The spectrum has no gap wider than 6 cm⁻¹.", "The forces are those of its calculated antiferromagnetic order at 0 K.", "The remaining notes are on the crystal's structure and ground state.", "In rougher runs, whose k-points may differ, another magnetic order has nearly the lowest one's energy, and a gap in r²SCAN+U that is about 0.5 eV narrower.", "The crystal has moments on Cu, which has no U, and in our tests on such compounds the gap in r²SCAN+U was typically a third of HSE06's."]}, "run_times": {"this_property": ["r²SCAN+U single point, 106 runs (spin-polarised): from 41 s (26 atoms, 200 k-points) to 5.3 min (52 atoms, 100 k-points) on 16 vCPUs, summing to 4.0 h.", "PBEsol+U single point, 2 runs (26 atoms, 32 k-points, spin-polarised): 18 s each on 4 vCPUs (AMD EPYC).", "PBEsol+U single point (26 atoms, 144 k-points, spin-polarised): 20 s on 16 vCPUs (AMD EPYC).", "PBEsol+U search for the lowest filling of the orbitals (26 atoms, 12 k-points, spin-polarised, light settings): 69 s on 4 vCPUs (AMD EPYC).", "PBEsol+U relaxation (26 atoms, 32 k-points, spin-polarised, 5 steps): 13 s on 16 vCPUs (AMD EPYC).", "PBEsol+U single point with band energies, 3 runs (26 atoms, 144 k-points, spin-polarised): from 19 s (bands at 10 k-points) to 35 s (bands at 102 k-points) on 16 vCPUs (AMD EPYC), summing to 75 s.", "PBEsol+U DFPT permittivity and Born charges with their ground state (26 atoms, 96 k-points, 384-point k-mesh for the field's response in a reduced basis, spin-polarised): 8.4 min on 32 vCPUs (AMD EPYC).", "phonopy, phonon spectrum and thermal properties from given force constants (13 atoms): 6 s on 4 vCPUs (Intel Xeon).", "phonopy, phonon density of states from given force constants (13 atoms): 4 s on 4 vCPUs (Intel Xeon).", "phonopy, phonon dispersion from given force constants (13 atoms): 2 s on 4 vCPUs (Intel Xeon).", "Together these used 69 vCPU-hours."]}}